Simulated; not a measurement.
{"formula": "Sb2Se3", "space_group": "Fdd2", "property": "piezoelectric response", "method": {"name": "r²SCAN+rVV10, from the Berry phases and stresses of strained cells, the Born charges and the vibrations at Γ, at 0 K, with the response to a field in r²SCAN", "program": "dft", "known_error": "In our tests of r²SCAN on three crystals like wurtzite, d₃₃ was 2 to 20% from the measured one, and a soft crystal's coefficients, or those whose electrons' and atoms' parts largely cancel, can be much further off."}, "notes": ["The values leave out spin–orbit coupling.", "The remaining notes are on the crystal's structure and ground state.", "The ground state's two gaps alone don't show whether spin–orbit coupling has inverted the bands.", "With spin–orbit coupling a gap in r²SCAN+rVV10 is usually too narrow, unless the bands are inverted, so it needn't be nearer the real one than the gap without."], "caution": "The crystal's structure or ground state is in some doubt; see the notes after the results.", "structure": {"cell": {"a": 12.58, "b": 13.102, "c": 6.902}, "sites": [["Sb", "16b", 0.1213, 0.1967, 0], ["Se", "8a", 0, 0, 0.0743], ["Se", "16b", 0.0502, 0.1352, 0.6148]], "relaxed_in": "r²SCAN+rVV10", "starting_structure": "a calculated one from the Alexandria database"}, "values": {"largest_longitudinal_e_C_per_m2": null, "largest_longitudinal_d_pC_per_N": null, "largest_shear_d_pC_per_N": null, "size_of_hydrostatic_d_pC_per_N": null, "largest_longitudinal_g_mV_m_per_N": null, "largest_thickness_coupling_k2_percent": null, "largest_shear_thickness_coupling_k2_percent": null, "largest_clamped_film_e31f_C_per_m2": null, "largest_harvesting_figure_GPa": null, "e_C_per_m2": null, "d_pC_per_N": null}, "ground_state": {"method": "r²SCAN+rVV10", "program": "dft", "energy_above_hull_meV_per_atom": 107, "magnetic_order": "none"}, "notes_on_the_results": {"notes": ["No reliable coefficients were found. A vibration at Γ is imaginary, at 59i cm⁻¹, so in r²SCAN+rVV10 the crystal would distort, unless zero-point motion or heat holds it. The response to a strain is given only at a minimum. That vibration's kinetic energy is 65% Sb and 35% Se. Moving the atoms along the vibration at 59i cm⁻¹ would lower the space group to Cc.", "The remaining notes are on the crystal's structure and ground state.", "The crystal lies 107 meV per atom above another structure of this formula, a measured one (COD 1537807) in space group Pnma, whose strongest bonds, judged by their lengths, form chains.", "In r²SCAN+rVV10, a gap as narrow as this crystal's is often half the real one, or less."]}, "run_times": {"this_property": ["r²SCAN+rVV10 finite-difference Γ-point phonons with their ground state (10 atoms, 160 k-points): 2.6 min on 16 vCPUs (AMD EPYC).", "r²SCAN DFPT permittivity and Born charges with their ground state (10 atoms, 160 k-points, 7×7×7 k-mesh for the density and further k-points of its own for the field's response): 84 s on 16 vCPUs (AMD EPYC).", "Together these used 63 vCPU-minutes."]}}